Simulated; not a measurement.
{"material": "amorphous Si₅₆Al₂₆Zr₁₈ oxynitride with 48% N", "family": "silicate glasses and oxynitrides", "design": {"base": "Si", "second": "Zr", "second_percent": 18, "third": "Al", "third_percent": 26, "fourth": null, "fourth_percent": 0, "nitrogen": 48}, "nominal_atomic_percent": {"Al": 10.37, "N": 28.86, "O": 31.27, "Si": 22.33, "Zr": 7.18}, "method": "One cell of this glass, which learned potentials quenched from the melt and DFT then relaxed. One cell's values scatter about the glass's. Springs kept the hot anions from pairing. So fast a quench leaves more disorder than a real glass has, and the composition may really crystallise or unmix. VASP then calculated the cells in r²SCAN+rVV10 at one k-point, without spin. A cell counts as relaxed if no force is over 0.15 eV/Å. A learned potential proposes how the ions follow a strain or a field, and directions in which it slides are pinned. That can leave one cell's modulus a fifth too high. The moduli are Voigt's averages, an upper bound. Neighbours are counted within 1.32 times the cation's usual distance to its three nearest anions, and their means are over the cations. The mean bond length averages each kind of bond's median. The formation energy is from the elements' crystals and molecules, whose runs had their own cutoff and k-meshes, with no correction. The electrons' responses are plain r²SCAN's. The spectrum is of independent electrons on a finer mesh, with the empty bands raised by HSE06's shift. Tauc's line is fitted where α is 30,000 to 200,000 per cm, and no gap is given where it ends well below the cells' lowest transitions. The index is at 633 nm, from ε∞ in a finite field, with that spectrum's dispersion.", "check_against_measurements": {"summary": "Against measurements on dense films and bulk glasses of oxides and oxynitrides, this method's mean error, and its root-mean-square error in a change, were: density 1% low and 5% (45 cases); Young's modulus 18% low and 21% (29 cases); index 1% high and 3% (34 cases); dielectric constant κ 3% low and 37% (76 cases); Tauc gap 13% low and 23% (31 cases, and 1 with no value). Over amorphous materials of all sorts, they were 1% high and 2% for 50 bond lengths, and 1% high and 13% for 53 coordination numbers. No formation energy or thermal conductivity was compared.", "properties": {"density": {"bar": "met", "least_change_taken_as_resolved": "12%"}, "Young's modulus": {"bar": "missed, with an error in a change of 21% (23% among films), against a bar of 11% and 64% for predicting no change", "least_change_taken_as_resolved": "26%"}, "refractive index": {"bar": "missed, with an error in a change of 4.1% among films, against a bar of 3.5% and 19% for predicting no change", "least_change_taken_as_resolved": "7%"}, "dielectric constant κ": {"bar": "missed, with an error in a change of 37% (45% among films), against a bar of 15% and 90% for predicting no change", "least_change_taken_as_resolved": "45%"}, "Tauc gap": {"bar": "missed, with an error in a change of 23%, against a bar of 9% and 39% for predicting no change", "least_change_taken_as_resolved": "26%"}, "mean bond length": {"bar": "missed, with an error in a change of 2.7% among films, against a bar of 2% and 22% for predicting no change", "least_change_taken_as_resolved": "4%"}, "mean coordination number": {"bar": "missed, with an error in a change of 13% (15% among films), against a bar of 10% and 69% for predicting no change", "least_change_taken_as_resolved": "17%"}}}, "atoms_in_the_cell": {"Al": 11, "N": 29, "O": 31, "Si": 22, "Zr": 7}, "density_g_per_cm3": 3.417, "mean_coordination": 4.425, "mean_bond_length_angstrom": 1.843, "formation_energy_ev_per_atom": -2.169, "failures": ["It gave no elastic constants. They came out unstable, which this method's noise can cause."], "structure_from_the_learned_potential": {"cubic_cell_side_angstrom": 10.638, "positions_angstrom": {"Al": [[9.146, 8.211, 2.16], [4.074, 6.044, 3.6], [0.208, 9.581, 6.915], [6.019, 5.506, 8.684], [0.032, 4.829, 6.507], [2.096, 8.664, 9.017], [0.006, 1.625, 5.334], [3.31, 4.415, 5.676], [1.493, 8.91, 1.547], [6.121, 0.905, 8.307], [3.807, 3.387, 2.718]], "N": [[9.525, 6.445, 6.386], [0.238, 4.617, 8.423], [5.626, 1.189, 1.08], [2.744, 4.553, 3.773], [6.851, 0.594, 3.624], [9.681, 2.877, 10.113], [8.484, 0.951, 1.445], [7.535, 1.974, 7.859], [9.053, 8.4, 0.244], [3.296, 9.953, 5.155], [5.513, 4.092, 7.714], [1.231, 4.675, 0.392], [5.126, 9.773, 2.724], [4.536, 1.802, 9.084], [1.844, 6.829, 9.214], [5.247, 4.58, 2.636], [5.964, 8.606, 5.092], [1.815, 10.253, 3.155], [6.614, 6.761, 7.238], [4.801, 5.719, 5.246], [5.074, 10.561, 7.16], [1.054, 9.521, 10.378], [3.358, 2.757, 6.733], [3.079, 4.314, 9.025], [2.368, 7.38, 3.881], [3.59, 3.025, 0.903], [4.026, 1.675, 3.458], [0.544, 1.163, 1.155], [9.848, 1.071, 3.773]], "O": [[3.122, 8.506, 1.145], [6.672, 10.236, 9.41], [1.829, 9.678, 7.584], [3.116, 0.502, 0.458], [1.024, 7.145, 1.367], [10.256, 0.612, 6.776], [6.698, 3.151, 5.555], [5.091, 6.712, 9.543], [3.325, 5.736, 0.723], [10.222, 3.078, 6.276], [6.433, 4.651, 10.185], [4.914, 7.172, 2.494], [8.008, 3.044, 3.121], [8.096, 4.526, 7.485], [9.613, 5.576, 0.163], [7.658, 8.891, 2.738], [5.664, 8.6, 0.454], [10.014, 8.865, 8.29], [1.938, 5.272, 6.651], [10.449, 9.398, 2.23], [1.614, 1.33, 9.099], [3.692, 9.327, 9.214], [7.804, 5.933, 4.359], [9.853, 7.103, 3.378], [10.565, 5.11, 4.606], [9.499, 0.346, 9.741], [1.722, 1.495, 5.02], [4.386, 7.998, 6.837], [0.612, 8.963, 5.334], [8.221, 6.648, 8.997], [7.514, 6.586, 1.135]], "Si": [[6.516, 9.481, 3.732], [10.44, 4.379, 10.071], [4.149, 3.268, 8.163], [4.589, 8.55, 1.702], [1.821, 6.339, 0.203], [6.922, 3.388, 7.128], [4.703, 9.436, 5.99], [1.604, 0.563, 10.53], [8.21, 6.213, 7.41], [5.327, 0.846, 2.739], [9.662, 1.48, 0.387], [2.844, 4.199, 0.064], [8.298, 1.455, 3.078], [1.828, 5.305, 8.326], [1.979, 8.931, 4.476], [2.829, 0.685, 4.155], [10.019, 9.366, 9.817], [5.538, 7.057, 5.977], [4.266, 1.646, 0.171], [0.253, 0.297, 2.664], [9.338, 6.263, 4.704], [8.579, 6.776, 10.56]], "Zr": [[6.754, 4.306, 3.989], [9.563, 2.157, 8.089], [5.382, 8.586, 8.884], [6.989, 10.26, 0.779], [5.669, 5.752, 0.898], [1.223, 5.9, 3.189], [3.067, 0.81, 7.537]]}}, "structure_relaxed_by_dft": {"cubic_cell_side_angstrom": 10.606, "positions_angstrom": {"Al": [[9.046, 8.148, 2.136], [4.029, 6.066, 3.579], [0.182, 9.529, 6.88], [6.197, 5.493, 8.782], [0.039, 4.826, 6.494], [2.112, 8.657, 8.969], [0.024, 1.59, 5.335], [3.287, 4.448, 5.64], [1.486, 8.891, 1.529], [6.077, 0.91, 8.191], [3.782, 3.359, 2.722]], "N": [[9.547, 6.483, 6.384], [0.246, 4.614, 8.412], [5.624, 1.095, 1.022], [2.714, 4.54, 3.752], [6.795, 0.613, 3.651], [9.647, 2.886, 10.086], [8.422, 1.01, 1.488], [7.548, 1.97, 7.836], [8.971, 8.364, 0.195], [3.248, 9.861, 5.132], [5.576, 4.131, 7.791], [1.263, 4.667, 0.406], [5.004, 9.73, 2.815], [4.517, 1.801, 9.003], [1.863, 6.827, 9.194], [5.219, 4.541, 2.689], [5.963, 8.583, 5.096], [1.772, 10.196, 3.128], [6.618, 6.789, 7.225], [4.768, 5.715, 5.236], [4.99, 0.013, 7.038], [1.029, 9.508, 10.315], [3.386, 2.841, 6.684], [3.077, 4.316, 8.998], [2.355, 7.316, 3.85], [3.656, 3.022, 0.885], [3.986, 1.644, 3.415], [0.524, 1.164, 1.146], [9.817, 1.06, 3.781]], "O": [[3.12, 8.476, 1.115], [6.677, 10.17, 9.214], [1.803, 9.655, 7.543], [3.076, 0.525, 0.376], [1.026, 7.134, 1.359], [10.192, 0.591, 6.762], [6.557, 3.08, 5.576], [5.209, 6.668, 9.632], [3.359, 5.713, 0.749], [10.265, 3.063, 6.259], [6.544, 4.574, 10.274], [4.923, 7.15, 2.459], [7.991, 3.069, 3.209], [8.123, 4.518, 7.332], [9.624, 5.576, 0.201], [7.611, 8.904, 2.717], [5.696, 8.707, 0.47], [9.925, 8.837, 8.249], [1.917, 5.293, 6.628], [10.368, 9.345, 2.185], [1.505, 1.358, 9.008], [3.721, 9.25, 9.179], [7.763, 5.936, 4.425], [9.804, 7.066, 3.352], [10.506, 5.085, 4.597], [9.349, 0.318, 9.798], [1.763, 1.39, 5.119], [4.375, 7.975, 6.835], [0.567, 8.898, 5.298], [8.097, 6.445, 9.014], [7.541, 6.585, 1.233]], "Si": [[6.466, 9.475, 3.716], [10.432, 4.372, 10.062], [4.175, 3.308, 8.131], [4.595, 8.557, 1.693], [1.869, 6.342, 0.218], [6.915, 3.378, 7.118], [4.67, 9.405, 5.957], [1.558, 0.597, 10.451], [8.202, 6.214, 7.349], [5.304, 0.808, 2.694], [9.604, 1.52, 0.43], [2.875, 4.185, 0.066], [8.241, 1.468, 3.129], [1.832, 5.309, 8.307], [1.943, 8.859, 4.451], [2.826, 0.624, 4.118], [9.965, 9.335, 9.777], [5.532, 7.044, 5.96], [4.277, 1.624, 0.123], [0.206, 0.273, 2.641], [9.311, 6.271, 4.709], [8.535, 6.716, 10.555]], "Zr": [[6.693, 4.302, 4.07], [9.577, 2.178, 8.062], [5.395, 8.495, 8.839], [7.117, 10.261, 0.568], [5.696, 5.656, 0.983], [1.184, 5.834, 3.147], [3.005, 0.881, 7.366]]}}, "run_times": ["melt and quench on the learned potential PET-MAD-S 1.6 (with VASP's single points, to correct its pressure), 6 runs (98 to 103 atoms): 5,332 to 8,030 s each on 4 vCPUs (AMD EPYC).", "r²SCAN+rVV10 relaxation in VASP, 6 runs (98 to 103 atoms): 193 to 439 s each on 16 vCPUs (Intel Xeon).", "r²SCAN response to a field in VASP, 4 runs (98 to 103 atoms): 731 to 1,106 s each on 16 vCPUs (AMD EPYC, Intel Xeon).", "r²SCAN+rVV10 force constants in VASP, 4 runs (98 to 103 atoms): 301 to 651 s each on 16 vCPUs (AMD EPYC).", "r²SCAN+rVV10 elastic constants in VASP, 5 runs (98 to 103 atoms): 411 to 846 s each on 16 vCPUs (Intel Xeon).", "HSE06 levels in VASP, 4 runs (98 to 103 atoms): 87 to 151 s each on 16 vCPUs (AMD EPYC, Intel Xeon).", "r²SCAN optical spectrum in VASP, 4 runs (98 to 103 atoms): 357 to 809 s each on 16 vCPUs (AMD EPYC, Intel Xeon).", "r²SCAN+rVV10 elastic constants in VASP, with no result: 752 s on 16 vCPUs (Intel Xeon)."]}